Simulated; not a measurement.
{"formula": "NaCrW2O8", "space_group": "P2/c", "property": "altermagnetism and spin splitting", "method": {"name": "r²SCAN+U (U = 1 eV on Cr and 3 eV on W)", "program": "dft", "known_error": "Its classing of a given order agreed with a second analysis for all 137 antiferromagnets in our tests, so it is as sure as the calculated order and structure."}, "notes": ["The values leave out spin–orbit coupling.", "The remaining notes are on the crystal's structure and ground state.", "In our tests on oxides, the gap in r²SCAN with a U missed measured ones by 0.5 eV on average, and was about as often too wide as too narrow.", "r²SCAN+U can choose the wrong magnetic order, or give one to a crystal that really has none."], "values": {"is_altermagnet": false, "largest_spin_moment_within_a_sphere_μB": 2.41}, "structure": {"cell": {"a": 9.808, "b": 5.733, "c": 4.949, "beta": 90.12}, "sites": [["Na", "2e", 0, 0.1916, 0.25], ["Cr", "2f", 0.5, 0.1481, 0.25], ["W", "4g", 0.2646, 0.3179, 0.7361], ["O", "4g", 0.1465, 0.1202, 0.6168], ["O", "4g", 0.1714, 0.4117, 0.0474], ["O", "4g", 0.3771, 0.3742, 0.4216], ["O", "4g", 0.3917, 0.1209, 0.9103]], "relaxed_in": "r²SCAN+U (U = 1 eV on Cr and 3 eV on W)", "starting_structure": "a calculated one from the Materials Project"}, "ground_state": {"method": "r²SCAN+U", "program": "dft", "energy_above_hull_meV_per_atom": 0, "magnetic_order": "antiferromagnetic"}, "notes_on_the_results": {"notes": ["In the calculated order, spins are opposed in all of the Cr–Cr pairs at 3.00 Å. The real crystal's pattern can be another.", "It isn't an altermagnet, since a translation takes one spin's atoms to the other's, which makes the two spins' bands the same at every k-point. None of the orders that were searched is one."]}}